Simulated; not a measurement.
{"formula": "ThNF", "space_group": "R-3m", "property": "Seebeck coefficient against doping and temperature", "of": {"carriers": "electrons"}, "method": {"name": "Boltzmann equation at a constant relaxation time, on HSE06's bands with spin–orbit coupling, as our own script fitted them to its levels and r²SCAN's", "program": "The DFT code and BoltzTraP2 26.3.1", "known_error": "In our only tests with gaps over 1 eV in r²SCAN, on three oxides and TiCoSb, whose gaps reach 2.2 eV, it fell short of all 14 measured coefficients, typically by a third."}, "notes": ["BoltzTraP2 interpolated the bands from 160 k-points that symmetry leaves distinct, and misses further points near the edges by about 1 meV.", "Each mass is that of one parabolic band with as many electrons and the same conductivity or Seebeck coefficient.", "While one sign of carrier conducts, the coefficient depends on how the relaxation time changes with energy, and not on its length. The second set of values has scattering in proportion to the density of states, which in doped crystals missed measurements by more, nearly always falling short, and sometimes had the wrong sign.", "The highest power factor is sought among the dopings of 10¹⁷ to 10²¹ per cm³ that give the coefficient the carriers' own sign, and leave the Fermi level within 0.5 eV of the gap.", "Doping only moves the Fermi level in the static crystal's bands, which is crude at 10²¹ per cm³. Phonon drag and polarons are left out, and whether the crystal can be so doped or so heated isn't calculated.", "The remaining notes are on the crystal's structure and ground state.", "The gap in r²SCAN is typically 20 to 30% too narrow, by our tests."], "caution": "Some of these results are doubtful; see the notes after them.", "structure": {"cell": {"a": 4.008, "c": 20.323}, "sites": [["Th", "6c", 0, 0, 0.2387], ["N", "6c", 0, 0, 0.1223], ["F", "6c", 0, 0, 0.3681]], "relaxed_in": "r²SCAN", "starting_structure": "a calculated one from the Materials Project"}, "values": {"net_doping_per_cm3": [1e+18, 1e+19, 1e+20, 1e+21], "seebeck_coefficient_microvolt_per_K": {"300 K": [-626, -428, -230, -56], "600 K": [-687, -489, -291, -100], "900 K": [-723, -524, -326, -132]}, "seebeck_coefficient_with_scattering_by_density_of_states_microvolt_per_K": {"300 K": [-619, -421, -224, -48], "600 K": [-676, -478, -279, -84], "900 K": [-705, -506, -308, -108]}, "seebeck_coefficient_by_axis_microvolt_per_K": {"a": {"300 K": [-626, -428, -230, -56], "600 K": [-687, -489, -291, -100], "900 K": [-722, -524, -326, -132]}, "c": {"300 K": [-610, -412, -219, -71], "600 K": [-754, -559, -368, -253], "900 K": [-922, -724, -529, -348]}}, "conductivity_over_relaxation_time_1e18_per_ohm_m_s": {"300 K": [0.029, 0.29, 2.9, 27], "600 K": [0.028, 0.28, 2.8, 26], "900 K": [0.026, 0.26, 2.6, 24]}, "conductivity_over_relaxation_time_by_axis_1e18_per_ohm_m_s": {"a": {"300 K": [0.044, 0.44, 4.4, 40], "600 K": [0.042, 0.42, 4.1, 38], "900 K": [0.039, 0.39, 3.9, 36]}, "c": {"300 K": [6.6e-05, 0.00065, 0.0062, 0.055], "600 K": [6.8e-05, 0.00068, 0.0068, 0.091], "900 K": [0.00012, 0.0012, 0.013, 0.19]}}, "fermi_level_above_the_conduction_band_bottom_eV": {"300 K": [-0.14, -0.08, -0.01, 0.12], "600 K": [-0.31, -0.19, -0.07, 0.12], "900 K": [-0.5, -0.32, -0.14, 0.1]}, "conductivity_mass_in_electron_masses": {"300 K": [0.96, 0.96, 0.97, 1.0], "600 K": [1.0, 1.0, 1.0, 1.1], "900 K": [1.1, 1.1, 1.1, 1.2]}, "seebeck_mass_in_electron_masses": {"300 K": [2.8, 2.8, 2.7, 1.9], "600 K": [2.2, 2.2, 2.2, 1.8], "900 K": [2.0, 2.0, 1.9, 1.7]}, "highest_power_factor_over_relaxation_time_1e10_W_per_m_K2_s": {"300 K": 17, "600 K": 32, "900 K": 45}, "doping_at_that_power_factor_per_cm3": {"300 K": 2e+20, "600 K": 4e+20, "900 K": 6e+20}, "seebeck_coefficient_at_that_power_factor_microvolt_per_K": {"300 K": -169, "600 K": -170, "900 K": -176}, "gap_of_these_bands_eV": 3.26}, "ground_state": {"method": "r²SCAN", "program": "dft", "energy_above_hull_meV_per_atom": 0, "magnetic_order": "none"}, "notes_on_the_results": {"notes": ["The bands are r²SCAN's, corrected by a fit to HSE06's own levels at 58 k-points. Near the edges the fit misses a point that is left out of it by about 2 meV, on average.", "The bands have a gap of 3.26 eV, against a gap of 2.58 eV in r²SCAN with spin–orbit coupling. HSE06 places f bands only roughly, so these results would be unreliable if the narrow f bands of Th lay near a band edge, which this calculation doesn't tell.", "Within 0.3 eV of their bottom, the conduction bands have minima at a point near k = (0.33, 0.33, 0) (2 valleys) and at Γ (one valley, 0.27 eV higher). Here k is in the reciprocal axes of the conventional cell. Valleys with a barrier of under 15 meV between them count as one.", "The values without an axis are for grains of all orientations side by side. It can conduct under 5% as well along c as it does at best, so the coefficient there is of little use."]}, "run_times": {"this_property": ["r²SCAN+SOC single point with band energies, 2 runs (6 atoms, 108 k-points): 9 s (bands at 58 k-points) and 11 s (bands at 84 k-points) on 16 vCPUs (AMD EPYC).", "r²SCAN+SOC single point with band energies, 3 runs (6 atoms, 108 k-points): from 8 s (bands at 10 k-points) to 15 s (bands at 42 k-points) on 4 vCPUs (AMD EPYC), summing to 32 s.", "Gaussian-process model of a hybrid's correction to the bands, 3 runs: 1 to 2 s each on 4 vCPUs (AMD EPYC), summing to 4 s.", "HSE06+SOC single point with band energies, 2 runs (6 atoms, 64 k-points, light settings): 40 s (bands at 20 k-points) and 42 s (bands at 28 k-points) on 16 vCPUs (AMD EPYC).", "BoltzTraP2, band interpolation and Boltzmann transport (6 atoms, 3 bands, 160 irreducible k-points): 4 s on 4 vCPUs (AMD EPYC).", "BoltzTraP2, band interpolation and search for valleys (6 atoms, 3 bands, 160 irreducible k-points): 3 s on 4 vCPUs (AMD EPYC).", "Together these used 30 vCPU-minutes."]}}